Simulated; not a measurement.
{"material": "amorphous Si₈₇O₇C₆ at 2.470 g/cm³", "nominal_atomic_percent": {"C": 6.0, "O": 7.0, "Si": 87.0}, "how_its_cells_were_made": "Learned potentials (NEPs) cooled 6 melts of about 100 atoms (starting temperature 2200 to 2400 K) at 4.8 to 21 K/ps, at the stated density. Of several coolings of each, the amorphous one of lowest energy was annealed by the learned potential PET-MAD. The amorphous ones were 3 from NEP89 and 3 from the NEP fitted to PBEsol. VASP, in r²SCAN+rVV10 without spin, then relaxed each glass's atoms at 0 K. Springs hindered gas molecules from forming while it was hot, and O from bonding to C or H. The density is an input. So fast a quench leaves far more dangling bonds than a real film has, and the composition may really crystallise or unmix.", "cell": "Number 1 of 6. One cell's values scatter about the glass's.", "atoms_in_the_cell": {"C": 6, "O": 7, "Si": 87}, "structure": {"method": "A learned potential's quench, last relaxed in r²SCAN+rVV10 by our DFT code.", "cubic_cell_side_angstrom": 12.088, "positions_angstrom": {"C": [[8.13, 5.55, 11.42], [7.68, 3.87, 6.42], [6.17, 6.41, 9.51], [3.41, 5.21, 8.41], [9.29, 5.67, 8.85], [8.24, 8.56, 10.33]], "O": [[6.87, 8.38, 6.36], [9.37, 7.59, 6.24], [8.87, 9.93, 7.19], [6.25, 10.81, 5.96], [8.56, 9.45, 4.61], [4.74, 8.92, 4.79], [4.5, 9.33, 7.24]], "Si": [[2.09, 2.03, 1.8], [10.09, 3.89, 3.16], [9.26, 4.76, 7.13], [11.24, 0.35, 3.93], [6.15, 11.61, 10.34], [8.03, 6.83, 9.86], [9.82, 6.28, 5.35], [3.97, 2.23, 10.18], [3.01, 10.5, 11.56], [9.82, 11.23, 7.48], [3.98, 11.84, 3.74], [0.64, 1.35, 6.99], [7.62, 1.27, 10.8], [10.94, 6.68, 1.14], [11.52, 9.56, 11.2], [9.21, 9.46, 11.58], [9.67, 2.71, 1.23], [0.55, 0.29, 1.91], [11.1, 6.13, 9.1], [6.95, 1.42, 4.27], [2.72, 2.25, 6.17], [0.26, 4.0, 9.02], [6.27, 3.37, 7.63], [3.61, 8.84, 8.52], [11.31, 8.32, 2.78], [0.91, 5.09, 6.11], [2.66, 10.92, 9.26], [0.98, 3.83, 0.83], [8.28, 0.9, 7.74], [8.44, 2.19, 5.85], [2.61, 4.93, 11.72], [4.43, 0.3, 8.98], [6.71, 4.72, 4.91], [8.41, 8.86, 6.1], [11.56, 2.06, 10.07], [8.45, 5.54, 3.46], [11.71, 7.24, 11.09], [9.32, 2.22, 9.38], [9.56, 11.78, 11.07], [10.58, 0.61, 0.86], [5.54, 3.26, 1.47], [4.75, 11.87, 0.13], [1.04, 10.41, 0.68], [11.06, 11.04, 9.43], [3.27, 2.06, 3.88], [9.52, 11.61, 2.59], [5.52, 0.1, 5.44], [9.34, 9.43, 3.17], [11.08, 3.6, 11.69], [3.61, 7.7, 5.03], [6.35, 5.13, 10.93], [11.67, 11.57, 6.02], [1.88, 6.95, 10.92], [7.41, 0.35, 2.34], [1.4, 8.38, 5.89], [5.26, 5.49, 8.13], [4.89, 5.91, 5.87], [1.65, 10.61, 6.48], [2.76, 7.26, 2.96], [10.54, 2.4, 4.81], [5.53, 11.09, 2.12], [9.27, 4.47, 10.38], [4.56, 7.32, 1.5], [4.78, 5.24, 0.52], [5.12, 7.93, 10.0], [4.8, 1.54, 7.07], [1.99, 10.76, 4.18], [11.97, 7.03, 4.58], [3.58, 8.23, 11.71], [1.36, 9.14, 2.6], [6.1, 9.06, 1.15], [6.23, 3.01, 9.93], [11.95, 5.02, 2.39], [1.53, 5.45, 3.85], [0.45, 6.94, 7.47], [5.43, 3.08, 3.76], [2.42, 6.83, 8.65], [3.96, 1.89, 0.41], [8.65, 6.24, 1.05], [5.6, 9.35, 6.09], [0.8, 0.36, 9.14], [7.48, 2.13, 0.85], [6.66, 9.37, 10.79], [8.27, 8.5, 1.41], [2.6, 4.01, 9.56], [11.41, 3.46, 6.78], [3.08, 4.57, 6.64]]}}, "density": {"method": "It's an input.", "g_per_cm3": 2.47}, "pressure": {"method": "The static pressure at that density, in r²SCAN+rVV10 by our DFT code.", "known_error": "It was within 1.5 GPa of VASP's in 19 films. It depends on the quench, and isn't a prediction of a deposited film's stress.", "gpa": 2.9}, "thermal_conductivity": {"method": "Calculated by the harmonic theory of Allen and Feldman, in r²SCAN+rVV10 without spin, by our plane-wave PAW DFT code. That relaxed the cell's atoms again at its volume, to 0.003 eV/Å, and found its force constants by perturbation theory, at 500 eV and the k-point (¼, ¼, ¼). They were interpolated to 4×4×4 wavevectors. The long-ranged forces of the Born charges are left out in this cell, where the filled and empty levels at that k-point, which may be a defect's, lie within 0.5 eV, and the levels there are smeared by 0.05 eV. A mode's diffusivity sums its couplings to the others by the heat flux, and we gave that sum's delta function a Gaussian's standard deviation of 1.2 meV, which is four spacings of the lower half of the modes. The modes have Bose–Einstein statistics, and the structure is frozen at every temperature. Anharmonicity, the long free paths of sound waves, any electrons' heat and a film's interfaces are left out.", "known_error": "It failed its check, and can read far too low. For 17 films of silicon nitride, silicon and carbon at room temperature, it gave a median 0.7 of the measured value, and 0.4 to 1.0 for eight in ten. It told them apart no better than one constant does. Hydrogenated silicon came out at a third of the measured value, and a bulk diamond-like carbon at under a tenth. Three carbon films read 0.8 to 1.5 at room temperature, and 0.4 to 0.9 at 100 K.", "at_300_k_w_per_m_k": 0.729, "along_x_y_and_z_at_300_k_w_per_m_k": [0.769, 0.724, 0.694], "by_temperature_w_per_m_k": {"100 K": 0.418, "150 K": 0.561, "200 K": 0.646, "250 K": 0.697, "300 K": 0.729, "400 K": 0.765, "500 K": 0.783, "600 K": 0.794}}, "run_times": ["r²SCAN+rVV10 relaxation, perturbation theory and Allen–Feldman sums in our DFT code (100 atoms): 760 s on 16 vCPUs (AMD EPYC)."]}